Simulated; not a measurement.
{"property": "how strain changes a hop's barrier", "host": "zinc-blende InP", "formula": "InP", "defect": "an interstitial C", "symbol": "C_i", "method": "Plane-wave PAW DFT, in a supercell of 256 sites with one k-point away from Γ, Gaussian smearing of 0.01 eV and no symmetry, at 0 K and without vibrations, dispersion or spin–orbit coupling. The starts are the lowest form and the highest saddle of the lowest path for long-range travel that a search with elastic bands had found in r²SCAN, without strain and with an older build. r²SCAN relaxed the atoms to 0.005 eV/Å without strain, and to 0.01 at each strain of the series. The saddle, to twice those forces, came from a minimum-mode search that tested its curvature and order once but not its ends, and was mostly followed by relaxations across that mode and our own Newton steps along it. HSE06 and PBEsol each moved the atoms again, without strain. Each method has its own lattice and elastic constants, and its cutoff's middle is 450 eV in r²SCAN, 390 eV in HSE06 and 390 eV in PBEsol. Each relaxed cell was searched for lower electronic states, with an open shell's net spin held. A strained one starts from the unstrained structure and magnetic order, so another form may come lower under strain. Dipoles come from the stress less the perfect supercell's, averaged over the defect's own symmetry.", "known_error": "This kind missed its check against measurements. The main methods missed five measured migration volumes, all small, by 93% of their mean size on average. Only one was in a host with a gap, germanium, where r²SCAN has the right sign but over twice the size. No saddle's anisotropy was checked. A migration volume can depend on the supercell's size, mostly in oxides and Ge. In r²SCAN a larger supercell changed 13 of 77 migration volumes by over 10% and 0.5 Å³, with a median of 19% among those. Ten of them were among the 32 in oxides, and two among the five in Ge.", "definitions": "Strain and stress are positive in tension. The conventional cell's a lies along x and its b in the plane of x and y, and tensors are listed as xx, yy, zz, yz, xz and xy. The elastic dipole is minus the formation energy's slope in the strain, with the atoms' chemical potentials fixed. The relaxation volume is that energy's slope in the pressure, where 1 Å³ is 6.24 meV/GPa. It's the crystal's change of volume at a fixed number of sites. An atom's listed neighbours are only its nearest, and may leave out bonds that are over about a tenth longer. The barrier is the saddle's energy over the lowest form's, which needn't lie beside it, and leaves out the defect's formation. The migration dipole is the saddle's less the mean over the lowest form's orientations, and a positive migration volume means that pressure raises the barrier. Under biaxial strain the crystal is a film on the named plane with a free face, and under uniaxial stress a bar along the named direction with free sides, both by linear elasticity. Slopes are for the printed orientation under each equivalent plane or direction. The series takes at each sign the one that lowers the energy most, as if the defect could turn, and does so for the form and the saddle separately, so it gives the easiest copy of this hop, which needn't be enough for long-range travel. The barrier's slopes hold only while a strain splits the lowest form's orientations by less than kT.", "notes": ["By the search, a change of spin on the way could lower the barrier.", "This charge needn't be the stable one at a given Fermi level."], "host_crystal": {"space_group": "F-43m", "a_b_c_Å": {"r²SCAN": [5.907, 5.907, 5.907], "HSE06": [5.902, 5.902, 5.902], "PBEsol": [5.878, 5.878, 5.878]}, "volume_per_atom_Å3": {"r²SCAN": 25.76, "HSE06": 25.7, "PBEsol": 25.39}, "bulk_modulus_GPa": {"r²SCAN": 68, "HSE06": 69, "PBEsol": 67}, "elastic_constants_in_r²SCAN_GPa": {"C11": 98, "C12": 53, "C44": 46}, "band_gap_eV": {"r²SCAN": 1.03, "HSE06": 1.36, "PBEsol": 0.57}, "gap_under_pressure_meV_per_GPa": {"r²SCAN": 85.5, "HSE06": 88.5, "PBEsol": 80.2}}, "lowest_form": {"charge": 0, "net_spin_μB": 2, "structure_in_r²SCAN": {"point_group_within_0.04_Å": "m", "in_words": "One C has 1 P at 1.70 Å and 2 In at 2.17 to 2.19 Å, and lies 0.93 Å from a site of P, which in the perfect crystal has 4 neighbours at a mean 2.56 Å. One P has 1 C at 1.70 Å and 2 In at 2.53 Å, and lies 0.77 Å from a site of P, which in the perfect crystal has 4 neighbours at a mean 2.56 Å. The host's other largest moves are In by 0.35 Å and In by 0.35 Å. The largest moments, in μB, are 0.67 on C and 0.60 on P.", "nearest_atoms_Å": ["P 0.84 0.06 -0.06", "C -0.84 -0.06 0.06", "In -1.62 -1.49 1.49", "In -1.65 1.38 -1.38", "In 1.83 -1.70 -1.58", "In 1.83 1.58 1.70"]}, "Bader_charges_and_volumes_in_r²SCAN": "C -1.56 e and 19.5 Å³; P +0.29 e and 24.1 Å³; the perfect host's In +0.98 e and 21.6 Å³; the perfect host's P -0.98 e and 30.0 Å³", "elastic_dipole_eV": {"r²SCAN": [10.6, 4.8, 4.8, 2.5, 0.0, 0.0], "HSE06": [10.7, 4.8, 4.8, 2.6, 0.0, 0.0], "PBEsol": [9.7, 4.4, 4.4, 2.1, 0.0, 0.0]}, "relaxation_volume_Å3": {"r²SCAN": 15.7, "HSE06": 15.6, "PBEsol": 14.8}}, "saddle": {"charge": 0, "net_spin_μB": 2, "structure_in_r²SCAN": {"point_group_within_0.04_Å": "m", "in_words": "One C lies between the sites, with 1 P at 1.74 Å and 1 In at 2.08 Å. One In has 1 C at 2.08 Å and 2 P at 2.47 Å, and lies 0.78 Å from a site of In, which in the perfect crystal has 4 neighbours at a mean 2.56 Å. The host's other largest moves are P by 0.38 Å, P by 0.38 Å, P by 0.33 Å and P by 0.33 Å. The largest moments, in μB, are 0.86 on C, 0.15 on P and 0.15 on P.", "nearest_atoms_Å": ["In -0.24 -0.98 0.24", "C 0.24 0.98 -0.24", "P 1.38 1.64 -1.38", "P -1.35 1.27 1.35", "P -1.79 -1.96 -1.42", "P 1.42 -1.96 1.79"]}, "Bader_charges_and_volumes_in_r²SCAN": "C -1.31 e and 18.6 Å³; In +1.01 e and 21.4 Å³", "elastic_dipole_eV": {"r²SCAN": [4.1, 9.9, 4.1, -2.9, 0.5, 2.9], "HSE06": [4.1, 10.1, 4.1, -2.9, 0.6, 2.9], "PBEsol": [4.3, 9.2, 4.3, -2.9, 0.0, 2.9]}, "relaxation_volume_Å3": {"r²SCAN": 14.2, "HSE06": 14.1, "PBEsol": 14.1}}, "hop": {"largest_moves_between_its_ends": "C by (-1.8, -0.2, 0.8) Å, P by (-0.7, 0.0, 1.3) Å and In by (0.0, -0.9, -0.3) Å", "barrier_eV": {"r²SCAN": 1.27, "HSE06": 1.32, "PBEsol": 1.07}, "migration_dipole_eV": {"r²SCAN": [-2.6, 3.2, -2.6, -2.9, 0.5, 2.9], "HSE06": [-2.7, 3.3, -2.7, -2.9, 0.6, 2.9], "PBEsol": [-1.9, 3.0, -1.9, -2.9, 0.0, 2.9]}, "migration_volume_Å3": {"r²SCAN": -1.5, "HSE06": -1.5, "PBEsol": -0.7}, "slopes_of_the_barrier": {"meV_per_%_of_biaxial_strain": {"(0 0 1), (1 0 0)": {"r²SCAN": -34, "HSE06": -35, "PBEsol": -32}, "(0 1 0)": {"r²SCAN": 87, "HSE06": 89, "PBEsol": 72}}, "meV_per_%_of_strain_under_uniaxial_stress": {"[1 1 0], [0 1 -1]": {"r²SCAN": -46, "HSE06": -47, "PBEsol": -45}, "[1 -1 0], [0 1 1]": {"r²SCAN": 12, "HSE06": 12, "PBEsol": 13}, "[1 0 -1]": {"r²SCAN": 48, "HSE06": 50, "PBEsol": 36}, "[1 0 1]": {"r²SCAN": 38, "HSE06": 38, "PBEsol": 35}}}, "classical_rates_with_an_assumed_prefactor_of_1e13_per_s": {"at_400_°C": {"log10_of_hops_per_s": {"r²SCAN": 3.5, "HSE06": 3.1, "PBEsol": 5.0}, "factor_at_1_GPa_of_pressure": {"r²SCAN": 1.2, "HSE06": 1.2, "PBEsol": 1.1}, "range_of_the_methods_in_decades": 1.9}}}, "agreement_of_the_methods": "Each of the defect's volumes and slopes has 3 methods. Of the 9 that aren't close to zero, they agree on every sign, and their range is a median 9% of the largest size.", "series_in_r²SCAN": {"hydrostatic_pressure": {"volume_change_%": [-1.5, 0.0, 1.5], "pressure_GPa": [1.06, 0.0, -0.99], "lowest_form": {"change_in_formation_energy_meV": [102, 0, -99], "mean_distance_from_C_to_its_1_nearest_P_Å": [1.696, 1.698, 1.701]}, "saddle": {"change_in_formation_energy_meV": [91, 0, -90], "mean_distance_from_C_to_its_1_nearest_P_Å": [1.732, 1.735, 1.738]}, "barrier_eV": [1.255, 1.266, 1.274]}, "biaxial_strain_on_(0 0 1)_unless_another_is_named": {"strain_%": [-2.0, -1.0, 0.0, 1.0, 2.0], "stress_GPa": [-1.98, -0.96, 0.0, 0.9, 1.75], "volume_change_per_unit_strain": 0.91, "lowest_form": {"plane": ["(1 0 0)", "(1 0 0)", null, "(0 0 1)", "(0 0 1)"], "change_in_formation_energy_meV": [-50, -22, 0, -101, -202], "mean_distance_from_C_to_its_1_nearest_P_Å": [1.692, 1.695, 1.698, 1.699, 1.699]}, "saddle": {"plane": ["(0 1 0)", "(0 1 0)", null, "(0 0 1)", "(0 0 1)"], "change_in_formation_energy_meV": [-54, -27, 0, -98, -200], "mean_distance_from_C_to_its_1_nearest_P_Å": [1.73, 1.733, 1.735, 1.737, 1.737]}, "barrier_eV": [1.262, 1.262, 1.266, 1.269, 1.267]}, "uniaxial_stress_along_[1 1 0]_unless_another_is_named": {"strain_%": [-1.0, 0.0, 1.0], "stress_GPa": [-0.94, 0.0, 0.91], "volume_change_per_unit_strain": 0.45, "lowest_form": {"direction": ["[0 1 -1]", null, "[1 1 0]"], "change_in_formation_energy_meV": [-37, 0, -51], "mean_distance_from_C_to_its_1_nearest_P_Å": [1.697, 1.698, 1.699]}, "saddle": {"direction": ["[1 0 -1]", null, "[1 1 0]"], "change_in_formation_energy_meV": [-17, 0, -78], "mean_distance_from_C_to_its_1_nearest_P_Å": [1.733, 1.735, 1.736]}, "barrier_eV": [1.285, 1.266, 1.239]}}, "run_times": ["r²SCAN relaxation and search for lower states of the perfect supercell, in the DFT code (256 atoms): 167 s on 32 vCPUs (AMD EPYC).", "r²SCAN relaxation and search for lower states, in the DFT code (257 atoms): 372 s on 32 vCPUs (AMD EPYC).", "r²SCAN relaxations and searches for lower states under strain of the perfect supercell, in the DFT code, 7 runs (256 atoms): 262 to 556 s each on 32 vCPUs (AMD EPYC).", "r²SCAN relaxations and searches for lower states under strain, in the DFT code (257 atoms): 4,102 s on 32 vCPUs (Intel Xeon).", "r²SCAN saddle search and search for lower states, in the DFT code (257 atoms): 1,801 s on 32 vCPUs (AMD EPYC).", "r²SCAN saddle searches and searches for lower states under strain, in the DFT code (257 atoms): 3,075 s on 32 vCPUs (AMD EPYC).", "HSE06 relaxation and search for lower states of the perfect supercell, in the DFT code (256 atoms): 72 s on one H200.", "HSE06 relaxation and search for lower states, in the DFT code (257 atoms): 85 s on one H100.", "HSE06 saddle search and search for lower states, in the DFT code (257 atoms): 101 s on one H100.", "PBEsol relaxation and search for lower states of the perfect supercell, in the DFT code (256 atoms): 129 s on 32 vCPUs (AMD EPYC).", "PBEsol relaxation and search for lower states, in the DFT code (257 atoms): 540 s on 32 vCPUs (AMD EPYC 9755).", "PBEsol saddle search and search for lower states, in the DFT code (257 atoms): 588 s on 32 vCPUs (AMD EPYC 9755)."]}